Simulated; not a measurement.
{"formula": "K3NpTi2Te6", "space_group": "C2/m", "property": "band gap", "method": {"name": "HSE06, without phonons or spin–orbit coupling", "program": "dft", "known_error": "We have no test on such magnets, and in our tests on four magnetic dioxides of actinides HSE06 missed the measured gap by 0.3 eV on average."}, "notes": ["The least direct gap is taken within one spin.", "Spin–orbit coupling, which is left out, splits the 5f bands of neptunium, and may change this gap markedly.", "HSE06 can hold up moments and open a false gap in a compound that is really a metal, as many with one d electron or a mixed valence are.", "HSE06 with spin–orbit coupling isn't set up here for magnets.", "Coordinates of k are in the reciprocal axes of the conventional cell.", "The remaining notes are on the crystal's structure and ground state.", "A partly filled 5f shell has several states in r²SCAN, and a calculation can end in one that is up to 0.1 eV per atom above the lowest, with another gap and another ranking of the magnetic orders.", "The ground state's moments on neptunium are the spins alone, without the orbital moments that spin–orbit coupling brings. The real moments on neptunium, and their order, may be quite different, or they may vanish.", "r²SCAN+rVV10 can choose the wrong magnetic order, or give one to a crystal that really has none."], "caution": "The crystal's structure or ground state is in some doubt; see the notes after the results.", "values": {"band_gap_eV": 0.86, "gap_type": "indirect", "valence_top_at": "Γ", "conduction_bottom_at": "zone-boundary point k = (0, 1, 0)", "least_direct_gap_eV": 1.33, "least_direct_gap_at": "Γ", "band_gap_with_spin_orbit_eV": null}, "structure": {"cell": {"a": 7.465, "b": 12.879, "c": 8.461, "beta": 107.35}, "sites": [["K", "2a", 0, 0, 0], ["K", "4g", 0, 0.3413, 0], ["Np", "2d", 0, 0.5, 0.5], ["Ti", "4h", 0, 0.1678, 0.5], ["Te", "4i", 0.209, 0, 0.699], ["Te", "8j", 0.2444, 0.3204, 0.7012]], "relaxed_in": "r²SCAN+rVV10", "starting_structure": "a calculated one from the Alexandria database"}, "ground_state": {"method": "r²SCAN+rVV10", "program": "dft", "energy_above_hull_meV_per_atom": 24, "band_gap_eV": 0.13, "band_gap_with_spin_orbit_eV": 0.0, "magnetic_order": "ferromagnetic", "kind_of_order_is_decided_in_this_method": false}, "notes_on_the_results": {"notes": ["Both edges belong to the majority spin.", "The remaining notes are on the crystal's structure and ground state.", "A distortion to a lower symmetry strains the crystal by up to 0.4% and shifts atoms by up to 0.03 Å, which is averaged out in the structure that is given.", "Calculated moments can open a gap as narrow as this crystal's in one that is really a metal, as r²SCAN's do in TaSe₂, though a real gap may also be wider."]}, "run_times": {"this_property": ["HSE06 single point with band energies, 2 runs (12 atoms, 3×3×3 k-mesh, bands at 12 k-points, spin-polarised): 20 to 30 min each on 16 vCPUs.", "PBEsol+U single point, 2 runs (12 atoms, 8 k-points, spin-polarised): 22 s to 10 min each on 4 vCPUs (Intel Xeon).", "PBEsol+U search for the lowest filling of the orbitals (12 atoms, 8 k-points, spin-polarised, light settings): 6.6 min on 4 vCPUs (Intel Xeon).", "Together these used 14 vCPU-hours."]}}